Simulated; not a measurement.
{"formula": "Ag2SeCl", "space_group": "P2_1/c", "property": "refractive index and optical absorption", "method": {"name": "r²SCAN by independent particles, moved to HSE06's gap, without excitons, local fields, phonons or spin–orbit coupling", "program": "dft", "known_error": "In our tests on 54 crystals with direct gaps over 1.2 eV, it missed the refractive index measured below the gap by 3% on average, while Abbe numbers were about a quarter too high, and absorption near the edge was often only half the measured."}, "notes": ["Local fields, which are strong in a molecule or a molecular ion, would lower the index most along its bonds, and can halve the birefringence.", "The onsets share the error of HSE06's gap. In our tests on 80 compounds of Cu or Ag, HSE06 missed the measured gap by 0.35 eV on average, and was usually too narrow.", "Coordinates of k are in the reciprocal axes of the conventional cell.", "The remaining notes are on the crystal's structure and ground state.", "r²SCAN puts Cu's and Ag's filled d levels too high, so such a compound's gap is typically 0.6 to 1.1 eV too narrow, and can close."], "structure": {"cell": {"a": 7.358, "b": 6.768, "c": 7.243, "beta": 97.22}, "sites": [["Ag", "4e", 0.1405, 0.2014, 0.0702], ["Ag", "4e", 0.3467, 0.5851, 0.0985], ["Se", "4e", 0.4139, 0.1219, 0.9013], ["Cl", "4e", 0.1191, 0.6339, 0.7977]], "relaxed_in": "r²SCAN", "starting_structure": "a calculated one from the Alexandria database"}, "values": {"refractive_index_at_long_wavelengths": 2.59, "electronic_permittivity": 6.72, "refractive_index_at_589_nm": 2.99, "refractive_index_at_589_nm_by_polarisation": {"at 20° from a": 2.55, "along b": 2.93, "at 27° from c": 3.44}, "birefringence_at_long_wavelengths": 0.302, "birefringence_at_589_nm": 0.892, "abbe_number": null, "onset_of_direct_absorption_at_1_per_μm_eV": 1.61, "onset_above_band_gap_eV": 0.23, "onset_of_direct_absorption_at_10_per_μm_eV": 2.26, "direct_absorption_at_589_nm_per_μm": 7.2, "efficiency_of_an_ideal_solar_cell_0.5_μm_thick_by_direct_absorption_percent": 24.5}, "ground_state": {"method": "r²SCAN", "program": "dft", "energy_above_hull_meV_per_atom": 14, "magnetic_order": "none"}, "notes_on_the_results": {"notes": ["Every transition is moved up by 0.61 eV, which makes the least direct gap 1.54 eV, as in HSE06. The band gap in HSE06 is 1.38 eV, and without phonons nothing is absorbed between the two.", "The transition across r²SCAN's least direct gap, at a point near k = (0, 0.19, 0), is weak: its Kane energy 2|p|²/m is 0.06 eV, as a mean over polarisations. The first transition at that point whose mean Kane energy is 1 eV or more lies 2.41 eV higher.", "Some polarisation reaches 1 per μm at 1.58 eV, and at 1.81 eV all of them do, a spread of 0.22 eV. The first polarisation lies along b and the last at 29° from a, 90° apart.", "Up to 9 eV, the mean ε₂, smoothed by 0.1 eV, has 5 peaks, of which the lowest in energy and the most prominent are 2.8 at 2.4 eV, 6.4 at 4.7 eV, 6.0 at 6.2 eV and 5.9 at 7.2 eV.", "Light of 589 nm lies above the direct gap, so the index there is the real part of a complex one, which we haven't tested and which can change fast with the wavelength. The mean index doesn't rise from 656 nm to 486, where it is 2.94 and 2.71, so it has no Abbe number.", "Sunlight (AM1.5G) offers 33.6 mA/cm² above the band gap of 1.38 eV, of which a film 500 nm thick on a mirror, with no reflection at its front, absorbs 24.7 by direct transitions. With only the radiative loss of a perfect absorber with that gap, a film's efficiency would be 24.5%."]}, "run_times": {"this_property": ["HSE06 single point with band energies (16 atoms, 54 k-points, bands at 11 k-points): 56 s on 32 vCPUs (Intel Xeon).", "r²SCAN single point with independent-particle optics (16 atoms, 90 k-points, 189 bands, k·p interpolation between the k-points): 2.8 min on 4 vCPUs (Intel Xeon).", "r²SCAN single point with independent-particle optics (16 atoms, 90 k-points, 1 k-point for the optics, 24 empty bands): 50 s on 4 vCPUs (Intel Xeon).", "Together these used 44 vCPU-minutes."]}}